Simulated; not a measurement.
{"formula": "C12H26Cl2N6O12Pd", "space_group": "P-1", "property": "effective masses", "method": {"name": "r²SCAN+rVV10 without spin–orbit coupling or phonons, as the bare bands' conductivity masses, averaged over each edge's carriers at 300 K", "program": "The DFT code and BoltzTraP2 26.3.1"}, "notes": ["A carrier's mass is the harmonic mean over directions.", "The distance to the next band is the least at one k-point, among the states within 0.1 eV of the edge.", "A density-of-states mass gives the effective density of states at 300 K, and can lie under the conductivity mass where a band isn't parabolic.", "Values are capped at 50 mₑ. A heavier mass is only rough, and the interpolation's noise can make it far too light.", "Coordinates of k are in the reciprocal axes of the conventional cell.", "The remaining notes are on the crystal's structure and ground state.", "In a crystal of molecules, the gap in r²SCAN+rVV10 was typically 35 to 45% narrower than by G₀W₀ in our tests."], "values": {"electron_mass_mₑ": 27, "electron_masses_by_direction_mₑ": {"at 2° from [01−1]": 11, "at 7° from a": "over 50", "at 16° from [1−1−1]": "over 50"}, "electron_density_of_states_mass_mₑ": 13, "effective_density_of_conduction_states_at_300_K_per_cm3": 1.2e+21, "conduction_bottom_at": "zone-boundary point k = (0.5, 0, 0)", "distance_to_the_next_conduction_band_eV": 0.04, "hole_mass_mₑ": 34, "hole_masses_by_direction_mₑ": {"at 4° from b": 20, "at 17° from a": 29, "at 3° from the normal to the ab plane": "over 50"}, "hole_density_of_states_mass_mₑ": 17, "effective_density_of_valence_states_at_300_K_per_cm3": 1.8e+21, "valence_top_at": "near k = (0.33, −0.4, 0.02)", "distance_to_the_next_valence_band_eV": 0.75}, "structure": {"cell": {"a": 8.021, "b": 8.288, "c": 9.151, "alpha": 66.85, "beta": 68.17, "gamma": 69.98}, "sites": [["N", "2i", 0.024, 0.7304, 0.1267], ["N", "2i", 0.2807, 0.9322, 0.9117], ["N", "2i", 0.3583, 0.3005, 0.794], ["H", "2i", 0.0058, 0.3225, 0.9428], ["H", "2i", 0.0587, 0.261, 0.6305], ["H", "2i", 0.0747, 0.4601, 0.6502], ["H", "2i", 0.2513, 0.5065, 0.1561], ["H", "2i", 0.2503, 0.6927, 0.2087], ["H", "2i", 0.2995, 0.7017, 0.8578], ["H", "2i", 0.3159, 0.986, 0.6611], ["H", "2i", 0.3292, 0.9628, 0.9841], ["H", "2i", 0.3757, 0.4556, 0.4753], ["H", "2i", 0.3784, 0.2654, 0.4303], ["H", "2i", 0.4813, 0.6845, 0.9349], ["H", "2i", 0.4393, 0.7382, 0.5013], ["H", "2i", 0.5115, 0.9864, 0.7101], ["Pd", "1a", 0, 0, 0], ["C", "2i", 0.0965, 0.3134, 0.7033], ["C", "2i", 0.2225, 0.6533, 0.1207], ["C", "2i", 0.302, 0.232, 0.689], ["C", "2i", 0.3332, 0.7334, 0.947], ["C", "2i", 0.3607, 0.0269, 0.7378], ["C", "2i", 0.4126, 0.3088, 0.5115], ["O", "2i", 0.0812, 0.3274, 0.117], ["O", "2i", 0.1053, 0.8488, 0.6478], ["O", "2i", 0.1428, 0.226, 0.3749], ["O", "2i", 0.2037, 0.0162, 0.235], ["O", "2i", 0.3179, 0.4626, 0.7696], ["O", "2i", 0.4437, 0.1901, 0.8919], ["Cl", "2i", 0.0794, 0.1785, 0.2712]], "relaxed_in": "r²SCAN+rVV10", "starting_structure": "a measured one from the Crystallography Open Database"}, "ground_state": {"method": "r²SCAN+rVV10", "program": "dft", "energy_above_hull_meV_per_atom": 561, "magnetic_order": "none"}, "notes_on_the_results": {"notes": ["Electrons, whose edge lies at the zone-boundary point k = (0.5, 0, 0): 11.0 mₑ at 2° from [01−1], 61 at 7° from a and 250 at 16° from [1−1−1], with a harmonic mean of 26.9. Their density-of-states mass, with all bands and valleys, is 13.3 mₑ. At the edge's own wavevector, the next band lies 0.16 eV higher. Among the states within 0.1 eV of the edge, that vertical distance falls to about 0.04 eV.", "Holes, whose edge lies at a point near k = (0.33, −0.4, 0.02): 19.8 mₑ at 4° from b, 28.9 at 17° from a and 310 at 3° from the normal to the ab plane, with a harmonic mean of 34.0. Their density-of-states mass, with all bands and valleys, is 17.1 mₑ. At the edge's own wavevector, the next band lies 0.84 eV lower. Among the states within 0.1 eV of the edge, that vertical distance falls to about 0.75 eV.", "The remaining notes are on the crystal's structure and ground state.", "Its volume ends 7% smaller than in the measured structure from which it began. The calculation leaves out thermal and zero-point expansion."], "on_the_method": {"known_error": "We have no test on crystals of molecules or on bands as narrow as its electrons' and holes', whose masses depend strongly on the functional, and whose real carriers often hop as small polarons."}}, "run_times": {"this_property": ["r²SCAN+rVV10 single point with band energies, 5 runs (59 atoms, 3×3×3 k-mesh): from 9 s (bands at 1 k-point) to 58 s (bands at 320 k-points) on 16 vCPUs (AMD EPYC), summing to 2.4 min.", "BoltzTraP2, band interpolation and Boltzmann transport (59 atoms, 3 bands, 88 irreducible k-points): 3 s on 4 vCPUs (AMD EPYC).", "Together these used 39 vCPU-minutes."]}}